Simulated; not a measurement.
{"material": "amorphous Ge₄₉In₂₀Se₃₁", "nominal_atomic_percent": {"Ge": 49.0, "In": 20.0, "Se": 31.0}, "how_its_cells_were_made": "A learned potential (a NEP) cooled 6 melts of about 100 atoms (starting temperature 1200 K) at 0.7 K/ps, under 0.3 GPa, and another, PET-MAD, annealed them. VASP, in r²SCAN+rVV10 without spin, then relaxed each glass's atoms and volume at 0 K. The melts were cooled under a load, which was chosen to bring six trial glasses near their measured densities. So fast a quench leaves more disorder than a real glass has, and the composition may really crystallise or unmix.", "cells": 6, "density": {"method": "The volume that VASP's r²SCAN+rVV10 gave after the learned potential's quench.", "known_error": "It was about 4% under the measured density in 32 chalcogenide glasses and films.", "g_per_cm3": 5.4}, "thermal_conductivity": {"method": "Calculated by the harmonic theory of Allen and Feldman, in r²SCAN+rVV10 without spin, by our plane-wave PAW DFT code. That relaxed each cell's atoms again at its volume, to 0.003 eV/Å, and found its force constants by perturbation theory, at 300 eV and Γ. They were interpolated to 4×4×4 wavevectors. The long-ranged forces of the Born charges are left out in every cell, where the filled and empty levels at that k-point, which may be a defect's, lie within 0.5 eV, and the levels there are smeared by 0.05 eV. A mode's diffusivity sums its couplings to the others by the heat flux, and we gave that sum's delta function a Gaussian's standard deviation of 0.41 to 0.44 meV, which is four spacings of the lower half of the modes. The modes have Bose–Einstein statistics, and the structure is frozen at every temperature. Anharmonicity, the long free paths of sound waves, any electrons' heat and a film's interfaces are left out.", "known_error": "It usually reads low, and it failed its check on changes. For about 35 chalcogenide glasses and films at room temperature, it gave a median of about 0.75 of the measured value, and 0.6 to 1.15 for eight in ten. Most bulk selenides read about 0.7, as did Ge₂Sb₂Te₅, the best-measured film, while one laboratory's films and two Te-rich glasses mostly read high. It followed the changes among bulk Ge–Ga–Se glasses, but among like tellurides it did worse than assuming none. Other temperatures are unchecked, and many such glasses soften or crystallise below 600 K.", "numerical_tests": "In tests on about ten chalcogenide cells, another k-point moved the value at 300 K by up to 4%, and the recommended 500 eV by about 1% at most. Leaving out the Born charges' forces lowered it by 2 to 6%. VASP's force constants, with our own sum, gave 7% more in one cell. Twice the atoms moved GeSe₂'s by −1 ± 3%.", "at_300_k_w_per_m_k": 0.244, "its_standard_error_over_the_cells": 0.007, "by_cell_at_300_k_w_per_m_k": {"1": 0.225, "2": 0.253, "3": 0.255, "4": 0.243, "5": 0.223, "6": 0.264}, "thermal_diffusivity_at_300_k_mm2_per_s": 0.158, "by_temperature_w_per_m_k": {"100 K": 0.211, "150 K": 0.23, "200 K": 0.238, "250 K": 0.242, "300 K": 0.244, "400 K": 0.246, "500 K": 0.247, "600 K": 0.248}}, "minimum_thermal_conductivity": {"method": "Cahill and Pohl's formula, for comparison, with the speeds of sound from Voigt's averages of VASP's r²SCAN+rVV10 elastic constants. For those a learned potential proposed how the ions follow a strain.", "known_error": "It reads high. For about 35 chalcogenides, the value at 300 K was a median 1.3 times the measured one, and 1.1 to 2.1 for eight in ten. Such cells' Young's moduli average about 14% under the measured ones, so the speeds are probably a little low.", "longitudinal_and_transverse_speeds_km_per_s": [3.45, 1.9], "at_300_k_w_per_m_k": 0.45, "at_high_temperature_w_per_m_k": 0.47}, "thermodynamics": {"method": "Our harmonic sums over the same r²SCAN+rVV10 modes of our DFT code, at constant volume.", "known_error": "They weren't checked against measurements. They leave out anharmonicity, expansion, the glass transition and the configurational entropy.", "heat_capacity_j_per_g_k": {"100 K": 0.211, "150 K": 0.252, "200 K": 0.271, "250 K": 0.281, "300 K": 0.286, "400 K": 0.292, "500 K": 0.295, "600 K": 0.297}, "vibrational_entropy_at_300_k_j_per_k_and_mole_of_atoms": 40.2, "zero_point_energy_mev_per_atom": 26.2}, "vibrations": {"method": "Our sums over the same harmonic r²SCAN+rVV10 modes and Allen–Feldman diffusivities of our DFT code, with the cells pooled. A participation ratio is 1 where all atoms share a mode's energy equally.", "known_error": "They weren't checked against measurements. In four cells of various glasses, VASP's wavenumbers agreed within about 5 cm⁻¹ (root mean square). So small a cell describes the lowest band poorly, and overstates a localised mode's participation ratio.", "columns": ["per cent of the modes", "their mean diffusivity in mm²/s", "per cent of the conductivity at 300 K", "their mean participation ratio at Γ"], "by_wavenumber_per_cm": {"0 to 20": [0.9, 0.826, 5.2, 0.1], "20 to 40": [6.3, 0.319, 13.4, 0.27], "40 to 60": [10.8, 0.256, 18.3, 0.4], "60 to 80": [11.5, 0.24, 18.3, 0.52], "80 to 100": [10.4, 0.194, 13.2, 0.49], "100 to 120": [7.3, 0.156, 7.4, 0.36], "120 to 140": [6.3, 0.143, 5.8, 0.31], "140 to 160": [6.3, 0.132, 5.3, 0.31], "160 to 180": [6.2, 0.108, 4.2, 0.29], "180 to 200": [6.0, 0.083, 3.1, 0.27], "200 to 220": [6.2, 0.06, 2.3, 0.24], "220 to 240": [6.4, 0.04, 1.5, 0.2], "240 to 260": [7.2, 0.027, 1.2, 0.17], "260 to 280": [5.5, 0.019, 0.6, 0.13], "280 to 300": [2.6, 0.011, 0.2, 0.08], "300 to 320": [0.1, 0.005, 0.0, 0.04]}}, "run_times": ["r²SCAN+rVV10 relaxation, perturbation theory and Allen–Feldman sums in our DFT code, 6 runs (100 atoms): 808 to 967 s each on 16 vCPUs (AMD EPYC)."]}